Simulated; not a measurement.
{"material": "amorphous Nb₇₃La₂₀Si₇ oxide", "nominal_atomic_percent": {"La": 6.13, "Nb": 22.36, "O": 69.37, "Si": 2.14}, "how_its_cells_were_made": "The learned potential PET-MAD-S 1.6 cooled 6 melts of about 98 atoms (starting temperature 3300 to 3700 K) at 72 to 82 K/ps, with its pressure corrected to DFT's, to 45% of their starting temperature, and then to 300 K in a few ps. VASP, in r²SCAN+rVV10 without spin, then relaxed each glass's atoms and volume at 0 K. Springs kept the hot anions from pairing. So fast a quench leaves more disorder than a real glass has, and the composition may really crystallise or unmix.", "cell": "Number 3 of 6. One cell's values scatter about the glass's.", "atoms_in_the_cell": {"La": 6, "Nb": 22, "O": 68, "Si": 2}, "structure": {"method": "A learned potential's quench, last relaxed in r²SCAN+rVV10 by our DFT code.", "cubic_cell_side_angstrom": 11.257, "positions_angstrom": {"La": [[2.66, 6.64, 2.13], [4.77, 1.52, 10.61], [10.71, 9.12, 7.04], [9.23, 5.13, 0.74], [7.46, 0.42, 7.79], [7.83, 8.16, 9.74]], "Nb": [[6.69, 4.12, 9.31], [1.59, 0.03, 9.56], [8.81, 5.39, 6.36], [9.64, 8.57, 2.21], [3.14, 2.0, 6.96], [0.26, 5.61, 8.63], [6.06, 0.82, 2.46], [4.31, 5.66, 6.81], [6.17, 8.32, 2.57], [1.45, 3.76, 10.94], [4.7, 11.02, 5.69], [1.79, 10.15, 1.33], [6.91, 8.41, 6.21], [1.35, 6.21, 5.47], [10.77, 0.25, 3.88], [10.07, 2.36, 10.13], [10.64, 2.03, 6.64], [4.44, 9.21, 8.5], [11.23, 8.04, 10.71], [8.74, 2.67, 4.19], [5.93, 5.87, 0.61], [3.04, 6.83, 9.93]], "O": [[0.72, 10.02, 10.79], [9.28, 0.92, 3.08], [6.49, 2.29, 8.98], [3.18, 6.12, 5.13], [4.74, 1.68, 1.72], [5.01, 0.17, 3.93], [2.91, 0.64, 5.69], [2.76, 9.7, 9.01], [10.18, 8.73, 9.37], [3.94, 5.91, 0.14], [1.07, 5.44, 3.62], [10.09, 3.79, 6.74], [6.57, 10.42, 6.02], [0.76, 1.62, 10.18], [5.95, 10.08, 2.03], [10.23, 6.6, 2.57], [0.53, 10.89, 8.19], [0.25, 8.7, 1.47], [8.01, 7.94, 2.91], [8.55, 1.77, 5.81], [7.11, 2.18, 3.35], [3.73, 3.7, 6.49], [1.14, 7.38, 9.01], [9.74, 1.51, 8.3], [3.09, 1.3, 8.73], [7.8, 4.97, 7.82], [6.64, 7.71, 0.65], [10.5, 5.76, 5.13], [5.01, 6.81, 2.32], [2.92, 9.08, 2.23], [5.75, 6.41, 6.1], [8.6, 3.5, 10.14], [5.38, 10.7, 8.96], [1.0, 7.95, 5.65], [4.62, 7.96, 9.99], [8.39, 9.3, 7.24], [8.82, 10.05, 1.28], [0.97, 0.05, 2.63], [6.0, 8.51, 4.45], [2.86, 11.17, 0.16], [10.76, 2.19, 4.6], [2.19, 5.07, 9.6], [5.71, 3.98, 10.91], [5.21, 4.85, 8.35], [10.92, 6.06, 10.48], [2.0, 7.7, 0.01], [7.3, 5.84, 10.38], [5.09, 1.23, 6.79], [6.19, 8.17, 7.92], [7.03, 5.06, 1.75], [3.53, 6.98, 7.93], [10.22, 9.63, 3.7], [8.28, 7.16, 5.79], [4.17, 9.41, 6.54], [10.8, 3.31, 0.38], [9.48, 7.68, 0.35], [1.38, 5.27, 7.07], [1.51, 4.92, 1.06], [1.21, 2.28, 6.95], [7.86, 10.47, 10.04], [0.04, 3.81, 9.2], [9.84, 4.1, 3.05], [8.07, 4.32, 5.01], [2.96, 2.84, 11.18], [10.11, 6.4, 7.69], [9.5, 0.89, 11.14], [7.04, 0.78, 0.72], [10.72, 0.03, 5.8]], "Si": [[8.28, 11.13, 0.18], [10.67, 5.4, 3.55]]}}, "density": {"method": "The volume that VASP's r²SCAN+rVV10 gave after the learned potential's quench.", "known_error": "It was 4% from the measured density (root mean square) in 45 oxide glasses and dense films.", "g_per_cm3": 4.68}, "thermal_conductivity": {"method": "Calculated by the harmonic theory of Allen and Feldman, in r²SCAN+rVV10 without spin, by our plane-wave PAW DFT code. That relaxed the cell's atoms again at its volume, to 0.003 eV/Å, and found its force constants by perturbation theory, at 500 eV and Γ. They were interpolated to 4×4×4 wavevectors, with the long-ranged forces of the Born charges. A mode's diffusivity sums its couplings to the others by the heat flux, and we gave that sum's delta function a Gaussian's standard deviation of 1.1 meV, which is four spacings of the lower half of the modes. The modes have Bose–Einstein statistics, and the structure is frozen at every temperature. Anharmonicity, the long free paths of sound waves, any electrons' heat and a film's interfaces are left out.", "known_error": "It usually reads low, and it failed its check on films. For about 55 bulk oxide glasses at room temperature, it gave a median 0.8 of the measured value, and 0.65 to 1.1 for eight in ten. About a quarter of those were measured as diffusivities, which we multiplied by our own heat capacities. For 19 oxide and nitride films the median was 0.8 too, but that range was 0.5 to 1.6, and it predicted the changes between one laboratory's films no better than assuming none. In–Zn and In–Ga–Zn oxides read 0.45 to 0.75, and no oxide of Hf or Zr could be checked. Other temperatures are nearly unchecked, and the cold values can be much lower still, as Si₃N₄'s was at 100 K.", "at_300_k_w_per_m_k": 0.707, "along_x_y_and_z_at_300_k_w_per_m_k": [0.694, 0.723, 0.703], "by_temperature_w_per_m_k": {"100 K": 0.364, "150 K": 0.495, "200 K": 0.589, "250 K": 0.657, "300 K": 0.707, "400 K": 0.772, "500 K": 0.81, "600 K": 0.833}}, "dielectric_response": {"method": "Perturbation theory in r²SCAN+rVV10 by our DFT code, on a shifted 2×2×2 mesh, with the ions' part from the harmonic modes at Γ. One soft mode can dominate that part in a cell.", "known_error": "These weren't themselves checked against measurements. In 356 oxide cells both constants were a median 2% above those of a method in VASP, whose static constant erred by about 25% against measured oxides. That one was 1.6 to 1.8 times too high for five of nine films with much La or Zr, and only 0.4 to 0.6 of the four highest measured constants, those of Nb₂O₅, SrTa₂O₆, LaLuO₃ and a bismuth borate.", "electronic_dielectric_constant": 4.27, "static_dielectric_constant": 21.3, "mean_born_charges_e": {"La": 4.49, "Nb": 5.89, "O": -2.41, "Si": 3.84}}, "run_times": ["r²SCAN+rVV10 relaxation, perturbation theory with a field and Allen–Feldman sums in our DFT code (98 atoms): 638 s on 16 vCPUs (AMD EPYC)."]}